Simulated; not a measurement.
{"material": "ScNi₂ on H-terminated diamond(111)", "family": "contacts to diamond", "design": {"semiconductor": "diamond", "face": "(111)", "contact": "ScNi2", "termination": "H"}, "name": "ScNi₂ on H-terminated diamond(111)", "semiconductor": "diamond", "semiconductor_face": "(111)", "contact": "ScNi2", "contact_structure": "relaxed from COD 1522484", "contact_space_group": "Fd-3m", "spin": "none, so any magnetic order is left out", "terminating_element": "H", "segregated_element": null, "method": "Periodic cells of alternating semiconductor and contact, each with two interfaces and its own orientation of the contact, which takes the strain. The learned potential PET-MAD chose each cell's endings and arrangement. Our DFT code then relaxed all but the semiconductor's middle in r²SCAN (PAW, 480 eV). A barrier joins r²SCAN's Fermi level to the bulk's HSE06 band edges through the electrostatic potential in that middle, with spin–orbit coupling in the valence edge. It and the interface energy are means of the cell's two interfaces. The interface energy is against the bulk semiconductor and the strained contact, whose strain energy is the learned potential's, at the chemical potentials given, which are in the middle of any range that is left free, and against the pure element for any added atoms. That with no reservoir has each cell at the potentials that favour it least, of those that the two crystals allow. A relaxation has settled once its forces are under 0.12 eV/Å and the next step promises under 0.03 eV, or once they are under 0.35 eV/Å and two steps have gained under 0.03 eV.", "check_against_measurements": {"summary": "This method failed its comparison with measurements on such contacts. Against published hole barriers of 38 contacts on bare or terminated diamond, it was 0.62 eV off (root mean square), and 0.31 eV too high on average. The difference between two contacts or terminations was 0.66 eV off, which ties with the 0.67 eV of predicting none. Compounds and interface energies are unchecked. That comparison came before terminated faces were made to keep their order, and a rerun of most of those cases was no better. The calculated gap is 5.30 eV, against a measured 5.47 (as quoted by Baumann and Nemanich, Journal of Applied Physics 83, 2072, 1998). So these values are this method's, and aren't known to be a real contact's.", "properties": {}}, "notes": ["every interface is clean and at 0 K; the search lets the outer 3 to 4 Å of each crystal mix, which for a reactive metal can take up most or all of the contact, as that may be only 11 Å thick", "the search is short and can miss the lowest arrangement, and the barriers have no image lowering or band bending", "the k-mesh is shifted to leave out the zone's centre, so states at a band's very edge aren't sampled; a negative barrier means that the Fermi level lies in the band, and its size is rough", "VASP supplied the band edges' small steps from the k-mesh to the true extrema, and the spin–orbit shift", "each face has one terminating atom for each of its outer atoms, and the search favoured arrangements that keep that layer on it under the contact"], "electron_barrier_eV": 3.29, "hole_barrier_eV": 2.0, "hse06_band_gap_eV": 5.3, "interface_energy_J_per_m2": 0.88, "interface_energy_with_no_reservoir_J_per_m2": 1.09, "values_are": "means over the cells", "cells_without_a_result": 0, "barrier_standard_error_eV": 0.21, "barrier_standard_error_is": "from these cells' scatter", "chemical_potentials_against_the_elements_eV": {"C": 0.0, "Sc": -0.75, "Ni": -0.38}, "cells": [{"contact_face": "(111)", "contact_strains_percent": [4.0, 4.0], "area_angstrom2": 22.0, "formula": "C80H8Ni12Sc7", "electron_barrier_eV": 3.5, "hole_barrier_eV": 1.8, "interface_energy_J_per_m2": 0.88, "rough_electron_barriers_at_the_semiconductors_upper_and_lower_faces_from_the_field_in_its_middle_eV": [3.2, 3.81], "k_mesh": [6, 6, 1], "largest_force_eV_per_angstrom": 0.228, "relaxation_settled": true, "thickest_mixed_layer_angstrom": 0.0, "contact_atoms": 19, "contact_atoms_over_3.6_angstrom_from_the_semiconductors": 18, "structure_from_the_learned_potential": {"lattice_angstrom": [[5.035, 0.0, 0.0], [-2.518, 4.361, 0.0], [-0.027, -0.036, 36.325]], "species": ["Ni", "Ni", "Ni", "Sc", "Ni", "Sc", "H", "H", "H", "H", "C", "C", "C", "C", "C", "C", "C", "C", "C", "C", "C", "C", "C", "C", "C", "C", "C", "C", "C", "C", "C", "C", "C", "C", "C", "C", "C", "C", "C", "C", "C", "C", "C", "C", "C", "C", "C", "C", "C", "C", "C", "C", "C", "C", "C", "C", "C", "C", "C", "C", "C", "C", "C", "C", "C", "C", "C", "C", "C", "C", "C", "C", "C", "C", "C", "C", "C", "C", "C", "C", "C", "C", "C", "C", "C", "C", "C", "C", "C", "C", "H", "H", "H", "H", "Sc", "Ni", "Ni", "Ni", "Sc", "Ni", "Sc", "Ni", "Ni", "Ni", "Sc", "Ni", "Sc"], "cartesian_positions_angstrom": [[-0.008, 2.924, -15.944], [3.769, 0.746, -15.941], [1.251, 0.747, -15.942], [2.515, 2.927, -14.654], [2.511, 0.013, -14.022], [-0.005, 1.473, -13.682], [2.53, 0.011, -11.633], [1.298, 2.205, -11.606], [3.743, 2.206, -11.611], [2.523, 4.323, -11.608], [2.518, 0.006, -10.504], [1.262, 2.184, -10.492], [-1.257, 2.183, -10.498], [0.001, 0.003, -10.495], [1.261, 0.729, -10.019], [3.777, 0.73, -10.023], [0.001, 2.913, -10.023], [2.523, 2.91, -10.016], [3.778, 0.729, -8.47], [1.258, 0.73, -8.466], [0.002, 2.91, -8.469], [2.519, 2.91, -8.469], [2.519, 1.456, -7.957], [-0.0, 1.456, -7.952], [-1.258, 3.637, -7.955], [1.261, 3.637, -7.954], [2.52, 1.453, -6.416], [0.002, 1.457, -6.41], [-1.257, 3.635, -6.415], [1.262, 3.635, -6.414], [2.52, -0.001, -5.905], [-1.26, 2.182, -5.902], [1.263, 2.183, -5.902], [-2.515, 4.363, -5.902], [2.519, 0.002, -4.367], [0.0, 0.002, -4.362], [3.778, 2.181, -4.363], [1.259, 2.182, -4.363], [1.261, 0.728, -3.851], [0.001, 2.91, -3.852], [3.776, 0.728, -3.849], [2.518, 2.908, -3.851], [1.259, 0.727, -2.313], [0.0, 2.907, -2.313], [3.777, 0.727, -2.313], [2.518, 2.907, -2.313], [2.518, 1.454, -1.799], [1.259, 3.634, -1.799], [0.0, 1.454, -1.799], [-1.259, 3.634, -1.799], [2.518, 1.454, -0.257], [1.259, 3.634, -0.257], [0.0, 1.454, -0.257], [-1.259, 3.634, -0.257], [-1.259, 2.18, 0.257], [-2.518, 4.361, 0.257], [1.259, 2.18, 0.257], [0.0, 4.361, 0.257], [-1.259, 2.18, 1.799], [-2.518, 4.361, 1.799], [1.259, 2.18, 1.799], [0.0, 4.361, 1.799], [0.0, 2.907, 2.313], [1.259, 0.727, 2.313], [2.518, 2.907, 2.313], [3.777, 0.727, 2.313], [-0.001, 2.909, 3.849], [1.26, 0.728, 3.851], [2.518, 2.908, 3.849], [3.775, 0.729, 3.851], [-1.259, 3.635, 4.363], [0.0, 1.456, 4.361], [1.259, 3.634, 4.362], [2.517, 1.457, 4.364], [1.255, 3.637, 5.902], [-1.263, 3.637, 5.905], [2.515, 1.46, 5.904], [-0.004, 1.456, 5.902], [-0.003, 4.366, 6.408], [2.513, 4.363, 6.415], [-1.261, 2.183, 6.416], [1.254, 2.183, 6.414], [-0.002, 4.363, 7.951], [1.254, 2.183, 7.964], [3.77, 2.184, 7.967], [-2.52, 4.358, 7.966], [-0.005, 2.911, 8.44], [3.773, 0.728, 8.438], [1.258, 0.727, 8.439], [2.511, 2.907, 8.452], [-0.004, 2.982, 9.554], [3.712, 0.692, 9.552], [1.324, 0.692, 9.553], [2.515, 2.906, 9.559], [-0.023, 1.449, 11.409], [1.214, 3.637, 12.653], [2.488, 1.426, 12.654], [-1.272, 3.634, 12.658], [-0.025, 1.445, 14.216], [2.485, 2.896, 14.543], [2.49, -0.009, 14.96], [5.005, -0.015, 16.484], [3.744, 2.17, 16.484], [1.229, 2.17, 16.488], [2.487, -0.012, 17.937], [-0.033, 1.439, 18.426], [2.486, 2.895, 18.778]]}, "structure_relaxed_in_r2scan": {"lattice_angstrom": [[5.035, 0.0, 0.0], [-2.518, 4.361, 0.0], [-0.046, -0.014, 36.981]], "species": ["Ni", "Ni", "Ni", "Sc", "Ni", "Sc", "H", "H", "H", "H", "C", "C", "C", "C", "C", "C", "C", "C", "C", "C", "C", "C", "C", "C", "C", "C", "C", "C", "C", "C", "C", "C", "C", "C", "C", "C", "C", "C", "C", "C", "C", "C", "C", "C", "C", "C", "C", "C", "C", "C", "C", "C", "C", "C", "C", "C", "C", "C", "C", "C", "C", "C", "C", "C", "C", "C", "C", "C", "C", "C", "C", "C", "C", "C", "C", "C", "C", "C", "C", "C", "C", "C", "C", "C", "C", "C", "C", "C", "C", "C", "H", "H", "H", "H", "Sc", "Ni", "Ni", "Ni", "Sc", "Ni", "Sc", "Ni", "Ni", "Ni", "Sc", "Ni", "Sc"], "cartesian_positions_angstrom": [[0.004, 2.9, -16.412], [3.792, 0.74, -16.412], [1.257, 0.736, -16.406], [2.512, 2.919, -15.137], [2.529, 0.002, -14.497], [-0.012, 1.468, -14.138], [2.517, 0.0, -11.619], [1.281, 2.192, -11.617], [3.758, 2.188, -11.614], [2.519, 4.341, -11.617], [2.518, 0.0, -10.514], [1.259, 2.181, -10.511], [-1.258, 2.18, -10.508], [-0.0, -0.001, -10.51], [1.258, 0.726, -10.025], [3.777, 0.726, -10.024], [0.001, 2.908, -10.022], [2.518, 2.908, -10.025], [3.776, 0.727, -8.476], [1.257, 0.726, -8.476], [-0.002, 2.906, -8.473], [2.517, 2.908, -8.474], [2.516, 1.453, -7.965], [-0.001, 1.452, -7.963], [-1.259, 3.634, -7.965], [1.257, 3.634, -7.966], [2.518, 1.454, -6.422], [0.0, 1.453, -6.422], [-1.259, 3.634, -6.422], [1.26, 3.634, -6.424], [2.518, -0.001, -5.909], [-1.258, 2.18, -5.908], [1.259, 2.18, -5.909], [-2.518, 4.362, -5.908], [2.518, 0.001, -4.368], [0.001, -0.002, -4.368], [3.777, 2.181, -4.367], [1.261, 2.18, -4.368], [1.257, 0.727, -3.853], [0.002, 2.907, -3.853], [3.779, 0.727, -3.854], [2.519, 2.907, -3.854], [1.259, 0.727, -2.313], [0.0, 2.907, -2.313], [3.777, 0.727, -2.313], [2.518, 2.907, -2.313], [2.518, 1.454, -1.799], [1.259, 3.634, -1.799], [0.0, 1.454, -1.799], [-1.259, 3.634, -1.799], [2.518, 1.454, -0.257], [1.259, 3.634, -0.257], [0.0, 1.454, -0.257], [-1.259, 3.634, -0.257], [-1.259, 2.18, 0.257], [-2.518, 4.361, 0.257], [1.259, 2.18, 0.257], [0.0, 4.361, 0.257], [-1.259, 2.18, 1.799], [-2.518, 4.361, 1.799], [1.259, 2.18, 1.799], [0.0, 4.361, 1.799], [0.0, 2.907, 2.313], [1.259, 0.727, 2.313], [2.518, 2.907, 2.313], [3.777, 0.727, 2.313], [0.001, 2.907, 3.854], [1.259, 0.727, 3.851], [2.519, 2.906, 3.853], [3.777, 0.725, 3.854], [-1.259, 3.635, 4.364], [0.001, 1.453, 4.366], [1.261, 3.632, 4.367], [2.517, 1.453, 4.365], [1.257, 3.634, 5.909], [-1.262, 3.633, 5.907], [2.515, 1.454, 5.908], [-0.005, 1.453, 5.906], [-0.002, 4.36, 6.418], [2.516, 4.36, 6.423], [-1.263, 2.181, 6.422], [1.255, 2.181, 6.42], [-0.003, 4.362, 7.97], [1.26, 2.182, 7.97], [3.772, 2.182, 7.968], [-2.519, 4.357, 7.972], [-0.002, 2.906, 8.452], [3.775, 0.727, 8.453], [1.255, 0.728, 8.454], [2.516, 2.907, 8.464], [0.002, 2.953, 9.563], [3.733, 0.7, 9.563], [1.291, 0.706, 9.564], [2.51, 2.91, 9.568], [-0.029, 1.445, 11.68], [1.204, 3.638, 12.876], [2.482, 1.42, 12.872], [-1.273, 3.638, 12.872], [-0.041, 1.446, 14.45], [2.487, 2.894, 14.747], [2.482, -0.01, 15.206], [5.0, -0.02, 16.698], [3.734, 2.174, 16.702], [1.232, 2.174, 16.698], [2.477, -0.008, 18.178], [-0.036, 1.443, 18.625], [2.48, 2.898, 18.98]]}}, {"contact_face": "(111)", "contact_strains_percent": [4.0, 4.0], "area_angstrom2": 22.0, "formula": "C80H8Ni15Sc8", "electron_barrier_eV": 3.09, "hole_barrier_eV": 2.21, "interface_energy_J_per_m2": 0.89, "rough_electron_barriers_at_the_semiconductors_upper_and_lower_faces_from_the_field_in_its_middle_eV": [3.04, 3.14], "k_mesh": [6, 6, 1], "largest_force_eV_per_angstrom": 0.318, "relaxation_settled": true, "thickest_mixed_layer_angstrom": 0.0, "contact_atoms": 23, "contact_atoms_over_3.6_angstrom_from_the_semiconductors": 22, "structure_from_the_learned_potential": {"lattice_angstrom": [[5.035, 0.0, 0.0], [-2.518, 4.361, 0.0], [-0.037, -1.423, 38.847]], "species": ["Sc", "Ni", "Ni", "Ni", "Sc", "H", "H", "H", "H", "C", "C", "C", "C", "C", "C", "C", "C", "C", "C", "C", "C", "C", "C", "C", "C", "C", "C", "C", "C", "C", "C", "C", "C", "C", "C", "C", "C", "C", "C", "C", "C", "C", "C", "C", "C", "C", "C", "C", "C", "C", "C", "C", "C", "C", "C", "C", "C", "C", "C", "C", "C", "C", "C", "C", "C", "C", "C", "C", "C", "C", "C", "C", "C", "C", "C", "C", "C", "C", "C", "C", "C", "C", "C", "C", "C", "C", "C", "C", "C", "H", "H", "H", "H", "Sc", "Ni", "Ni", "Ni", "Sc", "Ni", "Sc", "Ni", "Ni", "Ni", "Sc", "Ni", "Sc", "Ni", "Ni", "Ni", "Sc", "Ni"], "cartesian_positions_angstrom": [[0.046, 1.428, -16.253], [-1.198, 3.62, -14.687], [2.564, 1.411, -14.683], [1.289, 3.619, -14.682], [0.041, 1.441, -13.444], [0.004, 4.369, -11.62], [2.521, 4.286, -11.612], [3.713, 2.217, -11.612], [1.334, 2.228, -11.612], [2.521, 0.0, -10.514], [-2.516, 4.36, -10.498], [-1.26, 2.18, -10.498], [1.263, 2.181, -10.498], [1.265, 0.724, -10.024], [3.777, 0.725, -10.024], [0.002, 2.91, -10.023], [2.52, 2.908, -10.011], [3.777, 0.728, -8.472], [1.26, 0.728, -8.469], [0.0, 2.905, -8.472], [2.516, 2.905, -8.466], [-0.001, 1.453, -7.956], [1.257, 3.635, -7.957], [2.52, 1.452, -7.954], [-1.258, 3.634, -7.958], [1.26, 3.634, -6.418], [2.52, 1.454, -6.417], [0.003, 1.454, -6.417], [-1.257, 3.635, -6.419], [1.262, 2.182, -5.903], [0.001, -0.001, -5.907], [2.52, -0.0, -5.906], [-1.257, 2.181, -5.906], [1.257, 2.179, -4.362], [-0.001, 4.361, -4.366], [-0.002, 0.001, -4.368], [-1.259, 2.178, -4.365], [1.259, 0.724, -3.848], [-0.001, 2.908, -3.849], [3.776, 0.726, -3.849], [2.518, 2.909, -3.85], [1.259, 0.727, -2.313], [0.0, 2.907, -2.313], [3.777, 0.727, -2.313], [2.518, 2.907, -2.313], [2.518, 1.454, -1.799], [1.259, 3.634, -1.799], [0.0, 1.454, -1.799], [-1.259, 3.634, -1.799], [2.518, 1.454, -0.257], [1.259, 3.634, -0.257], [0.0, 1.454, -0.257], [-1.259, 3.634, -0.257], [-1.259, 2.18, 0.257], [-2.518, 4.361, 0.257], [1.259, 2.18, 0.257], [0.0, 4.361, 0.257], [-1.259, 2.18, 1.799], [-2.518, 4.361, 1.799], [1.259, 2.18, 1.799], [0.0, 4.361, 1.799], [0.0, 2.907, 2.313], [1.259, 0.727, 2.313], [2.518, 2.907, 2.313], [3.777, 0.727, 2.313], [-0.007, 2.905, 3.851], [1.259, 0.724, 3.851], [2.516, 2.903, 3.847], [3.772, 0.726, 3.847], [-0.005, 1.45, 4.362], [2.515, 1.453, 4.36], [-1.265, 3.63, 4.359], [1.26, 3.632, 4.359], [-0.001, 1.453, 5.904], [2.515, 1.45, 5.902], [-1.263, 3.632, 5.902], [1.255, 3.629, 5.903], [-1.262, 2.176, 6.419], [1.258, 2.179, 6.411], [2.518, -0.004, 6.412], [-2.522, 4.36, 6.414], [-1.262, 2.179, 7.962], [-0.002, 4.355, 7.957], [1.252, 2.181, 7.954], [-2.523, 4.357, 7.969], [3.77, 0.727, 8.436], [1.259, 0.727, 8.433], [2.514, 2.9, 8.437], [-0.004, 2.904, 8.443], [3.708, 0.764, 9.549], [1.316, 0.759, 9.547], [0.007, 2.914, 9.549], [2.523, 2.829, 9.55], [0.01, 0.009, 11.418], [3.762, 2.177, 12.662], [1.278, 2.179, 12.662], [2.522, 0.025, 12.66], [2.524, 4.365, 14.226], [0.004, 2.915, 14.546], [2.523, 1.458, 14.972], [1.256, 3.637, 16.486], [0.006, 1.468, 16.488], [-1.246, 3.637, 16.489], [2.523, 1.459, 17.948], [2.523, 4.368, 18.41], [0.006, 2.913, 18.87], [1.271, 0.738, 20.331], [2.525, 2.906, 20.333], [3.776, 0.738, 20.334], [0.007, 2.911, 21.848], [2.523, 1.46, 22.273]]}, "structure_relaxed_in_r2scan": {"lattice_angstrom": [[5.035, 0.0, 0.0], [-2.518, 4.361, 0.0], [-0.015, -1.424, 39.582]], "species": ["Sc", "Ni", "Ni", "Ni", "Sc", "H", "H", "H", "H", "C", "C", "C", "C", "C", "C", "C", "C", "C", "C", "C", "C", "C", "C", "C", "C", "C", "C", "C", "C", "C", "C", "C", "C", "C", "C", "C", "C", "C", "C", "C", "C", "C", "C", "C", "C", "C", "C", "C", "C", "C", "C", "C", "C", "C", "C", "C", "C", "C", "C", "C", "C", "C", "C", "C", "C", "C", "C", "C", "C", "C", "C", "C", "C", "C", "C", "C", "C", "C", "C", "C", "C", "C", "C", "C", "C", "C", "C", "C", "C", "H", "H", "H", "H", "Sc", "Ni", "Ni", "Ni", "Sc", "Ni", "Sc", "Ni", "Ni", "Ni", "Sc", "Ni", "Sc", "Ni", "Ni", "Ni", "Sc", "Ni"], "cartesian_positions_angstrom": [[0.017, 1.433, -16.784], [-1.213, 3.62, -15.208], [2.544, 1.405, -15.208], [1.265, 3.619, -15.21], [0.033, 1.423, -14.001], [-0.001, 4.36, -11.624], [2.518, 4.348, -11.623], [3.763, 2.188, -11.626], [1.273, 2.192, -11.625], [2.516, -0.001, -10.52], [-2.518, 4.363, -10.513], [-1.258, 2.18, -10.516], [1.256, 2.179, -10.515], [1.26, 0.727, -10.031], [3.774, 0.727, -10.033], [-0.001, 2.907, -10.03], [2.517, 2.906, -10.032], [3.776, 0.727, -8.481], [1.258, 0.726, -8.48], [-0.002, 2.907, -8.48], [2.517, 2.908, -8.482], [-0.001, 1.453, -7.966], [1.258, 3.634, -7.969], [2.516, 1.454, -7.97], [-1.26, 3.634, -7.966], [1.256, 3.635, -6.427], [2.518, 1.452, -6.428], [-0.0, 1.454, -6.422], [-1.256, 3.635, -6.424], [1.26, 2.181, -5.913], [-0.001, -0.002, -5.914], [2.518, 0.001, -5.911], [-1.261, 2.18, -5.912], [1.257, 2.18, -4.372], [0.0, 4.361, -4.371], [-0.0, 0.002, -4.372], [-1.257, 2.179, -4.37], [1.26, 0.727, -3.854], [-0.0, 2.909, -3.854], [3.776, 0.727, -3.854], [2.518, 2.908, -3.858], [1.259, 0.727, -2.313], [0.0, 2.907, -2.313], [3.777, 0.727, -2.313], [2.518, 2.907, -2.313], [2.518, 1.454, -1.799], [1.259, 3.634, -1.799], [0.0, 1.454, -1.799], [-1.259, 3.634, -1.799], [2.518, 1.454, -0.257], [1.259, 3.634, -0.257], [0.0, 1.454, -0.257], [-1.259, 3.634, -0.257], [-1.259, 2.18, 0.257], [-2.518, 4.361, 0.257], [1.259, 2.18, 0.257], [0.0, 4.361, 0.257], [-1.259, 2.18, 1.799], [-2.518, 4.361, 1.799], [1.259, 2.18, 1.799], [0.0, 4.361, 1.799], [0.0, 2.907, 2.313], [1.259, 0.727, 2.313], [2.518, 2.907, 2.313], [3.777, 0.727, 2.313], [-0.002, 2.904, 3.856], [1.258, 0.726, 3.855], [2.52, 2.906, 3.861], [3.778, 0.729, 3.86], [0.004, 1.453, 4.372], [2.514, 1.45, 4.371], [-1.256, 3.638, 4.369], [1.257, 3.633, 4.374], [-0.003, 1.452, 5.914], [2.52, 1.454, 5.913], [-1.262, 3.632, 5.912], [1.26, 3.635, 5.92], [-1.259, 2.18, 6.425], [1.258, 2.178, 6.424], [2.515, -0.0, 6.428], [-2.515, 4.363, 6.426], [-1.257, 2.181, 7.971], [-0.001, 4.359, 7.98], [1.255, 2.181, 7.974], [-2.518, 4.361, 7.98], [3.778, 0.727, 8.458], [1.256, 0.727, 8.462], [2.518, 2.908, 8.455], [-0.001, 2.906, 8.46], [3.753, 0.733, 9.572], [1.282, 0.738, 9.575], [0.011, 2.917, 9.565], [2.514, 2.882, 9.569], [-0.005, 0.009, 11.695], [3.76, 2.176, 12.885], [1.281, 2.176, 12.886], [2.521, 0.031, 12.885], [2.528, 4.366, 14.478], [0.003, 2.916, 14.757], [2.523, 1.461, 15.219], [1.251, 3.632, 16.714], [0.007, 1.477, 16.714], [-1.239, 3.633, 16.717], [2.524, 1.46, 18.184], [2.524, 4.367, 18.627], [0.006, 2.914, 19.071], [1.279, 0.742, 20.54], [2.524, 2.898, 20.54], [3.77, 0.741, 20.537], [0.007, 2.914, 22.035], [2.528, 1.459, 22.497]]}}], "notes_on_the_results": {"notes": ["the search could add or remove atoms at the chemical potentials given, as if from a reservoir, and the interface energy includes what that gained; had the two crystals been their only source, with pure elements left over, the same cells would give 1.09 J/m², or less if those elements reacted in turn"]}, "run_times": ["structure search with the learned potential PET-MAD, 2 runs (107 to 111 atoms): 527 to 681 s each on 16 vCPUs (Intel Xeon).", "r²SCAN relaxation in our DFT code, 2 runs (107 to 111 atoms): 205 to 232 s each on 16 vCPUs (AMD EPYC).", "r²SCAN single point in our DFT code, 2 runs (107 to 111 atoms): 109 to 176 s each on 16 vCPUs (AMD EPYC)."]}